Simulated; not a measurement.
{"series": "Knocking O, kicked with any ligands of its own, off β-Ga₂O₃, along the normal", "what_changes": "the face and its ending, and with them the slab", "about": "These values are gathered from the members' own records, and the series may have further members that aren't given here. A pair of members is compared in the methods that have both. The methods disagree on it if two put it in opposite orders, each by more than any stated margin, and it's otherwise too close to tell if one is within that margin. Signs are counted likewise. A percentage is null where the mean size is within the margin. Agreement between methods doesn't show that they're right.", "quantities": [{"quantity": "the least kick that takes it off, in eV", "methods_and_checks": ["Molecular dynamics in r²SCAN in VASP, on few k-points, with each threshold found to within 3%. Where surfaces are compared, each has one site, chosen for its few bonds to the host, and beside a foreign atom if any is. It needn't be the easiest site. A group's atoms all get the same velocity, and the threshold for a recoil of just one of them could be quite different. A sample was searched again in other functionals. Three thresholds in r²SCAN were checked against electron-beam damage. A threshold's largest part is the energy to free an atom, which was checked by 24 elements' cohesive energies, without zero-point or spin–orbit terms. In r²SCAN those are a mean of 0.36 eV (6%) off, and the differences between elements 0.51 eV (25%), of which 94% have the right sign. The three thresholds meet the marks that were set beforehand, and those differences miss theirs, of 20%. Neither check has a surface of this sort, so it's unchecked."], "members": [{"member": "a rearranged form of bare β-Ga₂O₃(010): O from atom 79, with 2 bonds to Ga", "r²SCAN": 8.06}, {"member": "a rearranged form of fluorinated β-Ga₂O₃(010), with terminal F and bridging F: O from atom 112, with 3 bonds to Ga", "r²SCAN": 9.41}]}, {"quantity": "the frozen removal energy, in eV", "methods_and_checks": ["In VASP, on few k-points. The energy to take the kicked atoms far away with every atom frozen, theirs and the slab's, as single points on the r²SCAN structure. The slab and the free atoms are each neutral, and each the lowest that a few starting spins led to. The other methods start from r²SCAN's electronic states, and only rVV10 has long-range dispersion. Nothing relaxes, so it's more than a desorption energy. It can't be measured."], "members": [{"member": "a rearranged form of bare β-Ga₂O₃(010): O from atom 79, with 2 bonds to Ga", "r²SCAN": 6.33, "r²SCAN+rVV10": 6.38, "PBEsol": 6.65, "RPBE": 5.84, "HSE06": 6.22}, {"member": "a rearranged form of fluorinated β-Ga₂O₃(010), with terminal F and bridging F: O from atom 112, with 3 bonds to Ga", "r²SCAN": 7.98, "r²SCAN+rVV10": 8.09, "PBEsol": 8.09, "RPBE": 7.02, "HSE06": 7.76}], "agreement": {"margin": 0.1, "all methods": {"on_each_member's_sign": {"agree": 2, "disagree": 0}, "on_each_pair's_order": {"agree": 1, "disagree": 0}}, "r²SCAN+rVV10 against r²SCAN": {"on_each_member's_sign": {"agree": 2, "disagree": 0}, "on_each_pair's_order": {"agree": 1, "disagree": 0}, "mean_difference": 0.08, "mean_absolute_difference_as_percent_of_the_mean_size": 1.1, "mean_absolute_difference_in_changes_between_members_as_percent_of_their_mean_size": 3.6}, "PBEsol against r²SCAN": {"on_each_member's_sign": {"agree": 2, "disagree": 0}, "on_each_pair's_order": {"agree": 1, "disagree": 0}, "mean_difference": 0.215, "mean_absolute_difference_as_percent_of_the_mean_size": 3.0, "mean_absolute_difference_in_changes_between_members_as_percent_of_their_mean_size": 12.7}, "RPBE against r²SCAN": {"on_each_member's_sign": {"agree": 2, "disagree": 0}, "on_each_pair's_order": {"agree": 1, "disagree": 0}, "mean_difference": -0.725, "mean_absolute_difference_as_percent_of_the_mean_size": 10.1, "mean_absolute_difference_in_changes_between_members_as_percent_of_their_mean_size": 28.5}, "HSE06 against r²SCAN": {"on_each_member's_sign": {"agree": 2, "disagree": 0}, "on_each_pair's_order": {"agree": 1, "disagree": 0}, "mean_difference": -0.165, "mean_absolute_difference_as_percent_of_the_mean_size": 2.3, "mean_absolute_difference_in_changes_between_members_as_percent_of_their_mean_size": 6.7}}}]}